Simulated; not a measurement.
{"material": "amorphous SiO₂/largely crystalline HfO₂ with an oxide layer of Mg, at 3.6×10¹⁴ cations/cm²", "family": "thinner and thicker dipole layers between amorphous silica and largely crystalline hafnia", "design": {"dopant": "Mg", "codopant": null, "share": 50, "cations": 4}, "added_cations_1e14_per_cm2": {"Mg": 3.63}, "method": "Learned potentials made this structure. NEP89 quenched the two films, and PET-MAD relaxed them, and then, with every mass set to 25 u, melted the middle of the stack at 5000 K, held it at 3200 K for 4.5 ps, cooled it to 1400 K in 9 ps and then to 100 K, and relaxed it. r²SCAN at 500 eV (PAW, Γ point, dipole correction) then relaxed it for up to 12 steps, towards 0.12 eV/Å. Atoms tagged 0 stayed where the potentials put them, and those tagged 2 moved as one body. The undoped stacks' and crystalline oxides' values were calculated beforehand in the DFT code, with the same PAW files. A threshold shift is the vacuum step of a blank, which is the same stack with a layer of HfO₂, less this stack's. The blank's layer has as many cations as this one. What HSE06 adds to the blank is taken from a blank with eight. No cell was tested for whether bonds still join the silica to the hafnia.", "check_against_measurements": "At this dose the method failed its check. With La, Al and Y, mean shifts from the blank were 0.165 V off, where predicting no shift gives 0.166, though the three came out in the measured order. From the stack with no layer, which wasn't the check's zero, they were 0.05 V off. The measured values were interpolated or scaled from other doses, and the other elements and quantities are unchecked at this one. Measured with Mg alone, in other stacks: −0.2 V (Ritzenthaler et al., ICICDT 2015) and −0.5 V (Sato et al., VLSI Symposium 2008), both at unknown doses.", "limits": "There is no silicon channel, gate metal or fixed charge, and the layer was put at the interface by hand. The potentials have no explicit long-range electrostatics. PET-MAD's energies favour large dipoles more than r²SCAN's do, so it probably exaggerates differences between layers. The slab's free faces can set its gap. The melt's height is fixed by an assumed volume for each oxide, which the added thickness mostly repeats.", "note": "This is one small glass. Its step scatters from glass to glass by 0.6 to 1.2 V, depending on the layer, so only the mean of many is a prediction. A state's shares are as the DFT code divides it among the atoms, and another division would give other shares.", "zero_of_the_shifts": "The blank only adds HfO₂ to HfO₂, which should shift nothing, yet its vacuum step lies 0.21 ± 0.05 V from that of the stack with no layer, for an unknown cause. So the zero of these shifts is unsure by about that much, and those from the blank were mostly more negative than the measured ones.", "threshold_shift_of_all_cells_V": {"mean": -0.235, "standard_error": 0.078, "cells": 127, "mean_from_the_stack_with_no_layer": -0.021}, "r2SCAN": {"vacuum_step_hafnia_less_silica_eV": -2.317, "slab_gap_eV": 3.493, "highest_filled_state_shares": {"O": 0.94, "Si": 0.04, "Hf": 0.0, "Mg": 0.01}, "lowest_empty_state_shares": {"O": 0.39, "Si": 0.0, "Hf": 0.6, "Mg": 0.0}, "threshold_shift_V": -0.159, "largest_force_left_eV_per_angstrom": 0.058, "dopants": {"Mg": {"effective_coordination_number": 3.54, "oxygen_bond_angstrom": 1.953, "share_of_its_oxygens_on_Si": 0.82, "share_of_its_oxygens_on_Hf": 0.55}}, "Si_O_Si_bridges": 40, "oxygens_on_one_Si": 16, "O_O_bonds": 0}, "structure_from_the_learned_potentials": {"cell_angstrom": [10.5, 10.5, 27.0], "elements": "O O O O O O Si Si Si O O O Si O Si Si Si Si O O O O O Si O O O Si O O Si O O O Si O O O Si O O Si O O O O O Si Si O Si O O O O O Si O O Si O Si O Si Si Si O O Si O O O O Hf Hf O Hf Hf O O Hf O O O Hf O O O O O O O Hf O Hf O O O O O Hf Hf O O O Hf Hf Hf O Hf O Hf O O O Hf O Hf O O O O O Hf O O O O O Hf O O Hf O Hf O O O Hf O O Hf Hf O Mg O Mg O Mg O Mg O", "tags": "11001100000011010001100001110101101101101100000100001011100001010101011112222112122221212122212121222122211211112112121221211112221211111111221211111111", "positions_angstrom": [[8.711, 5.117, 12.124], [3.158, 5.529, 10.379], [2.245, 6.961, 5.826], [9.739, 0.756, 5.039], [1.503, 0.802, 10.947], [6.213, 10.17, 10.325], [4.377, 3.445, 6.607], [8.325, 4.834, 6.388], [2.793, 5.748, 6.754], [3.972, 4.904, 5.975], [1.731, 2.239, 8.678], [9.006, 8.667, 5.367], [5.57, 0.401, 13.281], [5.84, 10.048, 14.657], [6.05, 4.673, 8.616], [8.664, 0.915, 12.776], [5.438, 9.182, 6.444], [8.047, 7.608, 6.164], [8.058, 1.578, 6.81], [2.866, 2.957, 10.908], [4.137, 7.938, 10.393], [2.16, 9.079, 7.577], [0.265, 2.458, 6.616], [9.608, 6.411, 8.399], [4.755, 3.789, 8.168], [6.909, 3.954, 9.737], [3.688, 7.444, 13.192], [0.515, 10.03, 11.235], [3.973, 8.956, 5.768], [4.723, 5.878, 14.734], [6.451, 1.424, 6.688], [4.715, 9.764, 12.528], [0.728, 6.264, 17.067], [10.213, 9.863, 7.246], [10.061, 5.742, 11.492], [9.545, 10.329, 11.871], [1.187, 9.284, 5.169], [5.567, 6.11, 9.245], [2.484, 4.461, 11.346], [9.506, 5.06, 7.5], [9.616, 6.096, 9.968], [1.896, 0.395, 15.455], [5.422, 9.258, 8.087], [1.712, 4.614, 7.226], [3.032, 2.526, 6.494], [6.487, 8.022, 6.037], [5.645, 2.652, 5.976], [4.04, 6.587, 9.516], [9.346, 2.083, 5.95], [3.34, 6.514, 8.067], [2.411, 8.58, 6.041], [6.914, 4.845, 7.235], [6.703, 7.672, 12.874], [8.411, 7.38, 7.773], [0.437, 9.357, 9.748], [8.93, 2.356, 12.234], [2.521, 1.645, 9.982], [0.404, 7.352, 8.17], [8.251, 6.157, 5.451], [1.647, 2.975, 7.248], [6.047, 0.08, 5.884], [3.371, 5.98, 13.802], [5.942, 1.275, 8.221], [3.498, 2.113, 14.777], [10.173, 9.781, 5.626], [5.316, 0.081, 9.109], [8.738, 3.546, 5.466], [3.79, 0.676, 9.595], [0.667, 8.96, 8.19], [3.162, 4.726, 12.824], [1.299, 9.072, 12.318], [4.728, 1.752, 13.771], [4.315, 8.63, 16.11], [2.051, 4.3, 20.428], [9.048, 4.294, 20.434], [0.299, 0.158, 20.137], [0.305, 6.883, 21.53], [5.418, 7.974, 14.349], [7.44, 4.472, 16.291], [7.302, 5.409, 20.15], [9.178, 0.013, 16.226], [7.302, 0.16, 20.143], [5.554, 5.74, 21.961], [0.284, 2.88, 19.946], [3.801, 1.63, 21.529], [0.773, 0.862, 16.579], [2.049, 0.49, 21.946], [10.19, 8.741, 15.924], [5.548, 2.928, 21.914], [1.954, 6.231, 14.634], [2.06, 8.183, 21.893], [3.818, 8.132, 19.941], [0.296, 1.632, 21.528], [1.827, 9.414, 14.898], [3.809, 6.885, 21.529], [0.215, 3.845, 16.147], [9.055, 8.18, 21.906], [10.267, 7.051, 12.46], [2.055, 5.743, 21.952], [2.043, 2.93, 21.896], [5.555, 9.545, 20.425], [7.314, 8.113, 17.778], [9.051, 0.485, 21.954], [3.804, 0.16, 20.135], [5.559, 8.182, 21.904], [7.272, 3.012, 17.801], [5.387, 10.484, 16.581], [5.554, 4.294, 20.437], [7.017, 0.707, 12.69], [2.084, 4.815, 16.491], [5.705, 4.209, 18.229], [3.855, 7.873, 17.877], [5.546, 0.485, 21.952], [8.847, 6.826, 17.762], [9.167, 4.044, 18.272], [7.298, 1.631, 21.536], [6.084, 1.758, 16.894], [9.05, 9.544, 20.427], [3.479, 0.864, 15.999], [9.058, 5.738, 21.958], [3.809, 2.881, 19.948], [9.533, 6.508, 14.818], [3.806, 5.407, 20.144], [9.322, 5.385, 16.427], [9.147, 9.357, 18.286], [7.347, 9.742, 16.57], [3.411, 3.554, 15.475], [9.042, 2.928, 21.912], [7.297, 2.878, 19.951], [2.053, 9.549, 20.421], [8.901, 1.644, 17.425], [0.301, 5.406, 20.144], [0.648, 7.834, 14.179], [1.86, 3.826, 18.188], [0.184, 8.039, 17.822], [2.045, 8.827, 18.171], [2.034, 1.562, 14.281], [9.042, 0.566, 14.361], [0.169, 2.658, 17.808], [3.566, 6.008, 17.139], [0.299, 8.131, 19.944], [7.307, 6.885, 21.536], [5.619, 5.521, 16.648], [7.308, 8.129, 19.946], [3.163, 8.814, 11.85], [5.717, 6.875, 18.126], [5.912, 8.563, 11.215], [6.689, 7.163, 15.832], [7.955, 3.577, 11.206], [0.888, 4.791, 11.462], [8.299, 6.622, 13.273], [5.437, 9.409, 18.305]]}, "structure_after_r2SCAN": {"cell_angstrom": [10.5, 10.5, 27.0], "elements": "O O O O O O Si Si Si O O O Si O Si Si Si Si O O O O O Si O O O Si O O Si O O O Si O O O Si O O Si O O O O O Si Si O Si O O O O O Si O O Si O Si O Si Si Si O O Si O O O O Hf Hf O Hf Hf O O Hf O O O Hf O O O O O O O Hf O Hf O O O O O Hf Hf O O O Hf Hf Hf O Hf O Hf O O O Hf O Hf O O O O O Hf O O O O O Hf O O Hf O Hf O O O Hf O O Hf Hf O Mg O Mg O Mg O Mg O", "tags": "11001100000011010001100001110101101101101100000100001011100001010101011112222112122221212122212121222122211211112112121221211112221211111111221211111111", "positions_angstrom": [[8.761, 5.044, 12.1], [3.186, 5.501, 10.367], [2.245, 6.961, 5.826], [9.739, 0.756, 5.039], [1.546, 0.765, 10.936], [6.193, 10.17, 10.329], [4.377, 3.445, 6.607], [8.325, 4.834, 6.388], [2.793, 5.748, 6.754], [3.972, 4.904, 5.975], [1.731, 2.239, 8.678], [9.006, 8.667, 5.367], [5.653, 0.299, 13.179], [5.962, 9.948, 14.549], [6.05, 4.673, 8.616], [8.719, 0.873, 12.716], [5.438, 9.182, 6.444], [8.047, 7.608, 6.164], [8.058, 1.578, 6.81], [2.924, 2.905, 10.863], [4.135, 7.93, 10.332], [2.16, 9.079, 7.577], [0.265, 2.458, 6.616], [9.608, 6.411, 8.399], [4.755, 3.789, 8.168], [6.899, 3.942, 9.739], [3.711, 7.346, 13.06], [0.554, 10.001, 11.214], [3.973, 8.956, 5.768], [4.788, 5.777, 14.579], [6.451, 1.424, 6.688], [4.786, 9.615, 12.506], [0.801, 6.089, 16.942], [10.213, 9.863, 7.246], [10.095, 5.669, 11.443], [9.581, 10.283, 11.823], [1.187, 9.284, 5.169], [5.584, 6.112, 9.246], [2.507, 4.396, 11.282], [9.506, 5.06, 7.5], [9.602, 6.062, 9.953], [1.986, 0.268, 15.347], [5.422, 9.258, 8.087], [1.712, 4.614, 7.226], [3.032, 2.526, 6.494], [6.487, 8.022, 6.037], [5.645, 2.652, 5.976], [4.046, 6.562, 9.497], [9.346, 2.083, 5.95], [3.34, 6.514, 8.067], [2.411, 8.58, 6.041], [6.914, 4.845, 7.235], [6.762, 7.591, 12.729], [8.411, 7.38, 7.773], [0.453, 9.342, 9.739], [8.999, 2.321, 12.205], [2.537, 1.612, 9.948], [0.404, 7.352, 8.17], [8.251, 6.157, 5.451], [1.647, 2.975, 7.248], [6.047, 0.08, 5.884], [3.418, 5.89, 13.692], [5.942, 1.275, 8.221], [3.571, 1.987, 14.662], [10.173, 9.781, 5.626], [5.316, 0.077, 9.097], [8.738, 3.546, 5.466], [3.785, 0.64, 9.555], [0.667, 8.96, 8.19], [3.177, 4.614, 12.763], [1.331, 9.027, 12.284], [4.79, 1.636, 13.651], [4.402, 8.496, 15.949], [2.122, 4.066, 20.253], [9.12, 4.06, 20.259], [0.371, -0.075, 19.962], [0.376, 6.65, 21.355], [5.454, 7.893, 14.173], [7.517, 4.315, 16.124], [7.374, 5.175, 19.974], [9.237, -0.137, 16.117], [7.374, -0.074, 19.968], [5.625, 5.506, 21.786], [0.355, 2.646, 19.77], [3.872, 1.397, 21.354], [0.857, 0.72, 16.466], [2.121, 0.257, 21.772], [10.272, 8.611, 15.772], [5.619, 2.694, 21.739], [2.025, 6.133, 14.553], [2.131, 7.95, 21.718], [3.89, 7.899, 19.766], [0.367, 1.398, 21.354], [1.947, 9.281, 14.812], [3.881, 6.652, 21.354], [0.304, 3.681, 15.988], [9.126, 7.947, 21.732], [10.333, 6.993, 12.373], [2.127, 5.51, 21.778], [2.114, 2.696, 21.72], [5.626, 9.311, 20.25], [7.38, 7.921, 17.586], [9.122, 0.252, 21.779], [3.875, -0.074, 19.96], [5.631, 7.948, 21.729], [7.351, 2.861, 17.622], [5.477, 10.344, 16.453], [5.625, 4.061, 20.262], [7.086, 0.663, 12.608], [2.155, 4.658, 16.356], [5.776, 4.028, 18.056], [3.93, 7.709, 17.696], [5.617, 0.251, 21.777], [8.924, 6.654, 17.588], [9.241, 3.874, 18.108], [7.37, 1.398, 21.361], [6.18, 1.62, 16.689], [9.122, 9.311, 20.252], [3.563, 0.741, 15.884], [9.129, 5.504, 21.783], [3.88, 2.647, 19.773], [9.63, 6.383, 14.711], [3.878, 5.174, 19.969], [9.401, 5.213, 16.262], [9.221, 9.167, 18.129], [7.42, 9.583, 16.446], [3.511, 3.426, 15.36], [9.113, 2.695, 21.737], [7.368, 2.644, 19.776], [2.124, 9.316, 20.246], [8.974, 1.477, 17.309], [0.372, 5.172, 19.968], [0.739, 7.737, 14.07], [1.939, 3.647, 18.039], [0.26, 7.863, 17.658], [2.118, 8.659, 18.02], [2.103, 1.44, 14.178], [9.085, 0.487, 14.289], [0.244, 2.492, 17.64], [3.637, 5.85, 16.991], [0.37, 7.897, 19.769], [7.378, 6.652, 21.361], [5.693, 5.358, 16.464], [7.38, 7.896, 19.771], [3.194, 8.79, 11.777], [5.787, 6.693, 17.943], [5.96, 8.459, 11.056], [6.774, 7.014, 15.648], [7.998, 3.521, 11.161], [0.907, 4.705, 11.375], [8.341, 6.563, 13.219], [5.508, 9.221, 18.146]]}, "run_times": ["melt and quench of 2 cells with the learned potential PET-MAD, 64 runs (152 atoms): 2,771 to 5,399 s each on 4 vCPUs (AMD EPYC, Intel Xeon).", "r²SCAN relaxation, 128 runs (152 atoms): 72 to 537 s each on 16 vCPUs (AMD EPYC, Intel Xeon).", "HSE06 single point, 4 runs (152 atoms): 340 to 747 s each on 16 vCPUs (AMD EPYC, Intel Xeon)."]}